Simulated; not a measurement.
{"series": "dissociative adsorption, as the crystal changes (reaction: AsH₂C(CH₃)₃(g) → AsHC(CH₃)₃* + H*; face: (110); cover of the other sites: none; site: two bonded surface atoms)", "what_changes": "the crystal", "about": "These values are gathered from the members' own records, and the series may have further members that aren't given here. A pair of members is compared in the methods that have both. The methods disagree on it if two put it in opposite orders, each by more than any stated margin, and it's otherwise too close to tell if one is within that margin. Signs are counted likewise. A percentage is null where the mean size is within the margin. Agreement between methods doesn't show that they're right.", "quantities": [{"quantity": "the barrier from the lowest earlier minimum on the surface to the saddle, in eV", "methods_and_checks": ["Plane-wave PAW DFT on slabs in VASP 6.6.1, with no zero-point terms. A learned potential proposed the structures, r²SCAN+rVV10 converged them, and any other method is a single point on those. This sort of step missed our check against measurements. Against 3 measured activation energies of hydrides' and HCl's sticking on Si(001) and Ge(001), with zero-point terms added and the lowest of our mechanisms for each, r²SCAN+rVV10 was off by 0.33 eV on average (98% of their mean size), and too low in each. On the same structures the error was 0.26 eV (77%) in HSE06-D3(BJ), 0.21 eV (62%) in rev-vdW-DF2, 0.19 eV (57%) in RPBE. An apparent activation energy of sticking is only a rough measure of the saddle's energy from the gas. These checks, and any counts of repeated searches, are from calculations in our DFT code, another code. On our DFT code's structures for 81 cases, VASP's barriers and energies differed from that code's by a mean 0.016 eV in r²SCAN+rVV10 (1.4% of their mean size), by 0.009 eV or less in HSE06-D3(BJ) and RPBE (under 1%), and by 0.031 eV in rev-vdW-DF2 (3%). In the 38 quickest of 64 cases that were repeated whole, r²SCAN+rVV10's values differed by a median 0.013 eV (1%). But three of those searches ended with another path or site, and had values up to fourfold, or 1.5 eV, apart. RPBE has no dispersion term, so can put a state that dispersion binds, as it does a large adsorbed molecule, far too high. The methods' agreement is therefore also counted without it."], "members": [{"member": "GaP, at two bonded surface atoms (bare Ga and bare P)", "r²SCAN+rVV10": 1.08, "HSE06-D3(BJ)": 1.17, "rev-vdW-DF2": 1.02, "RPBE": 1.0}, {"member": "InP, at two bonded surface atoms (bare In and bare P)", "r²SCAN+rVV10": 1.09, "HSE06-D3(BJ)": 1.19, "rev-vdW-DF2": 1.04, "RPBE": 0.97}], "agreement": {"margin": 0.03, "all methods but RPBE": {"on_each_member's_sign": {"agree": 2, "disagree": 0}, "on_each_pair's_order": {"agree": 0, "disagree": 0, "too_close_to_tell": 1}}, "all methods": {"on_each_member's_sign": {"agree": 2, "disagree": 0}, "on_each_pair's_order": {"agree": 0, "disagree": 0, "too_close_to_tell": 1}}, "HSE06-D3(BJ) against r²SCAN+rVV10": {"on_each_member's_sign": {"agree": 2, "disagree": 0}, "on_each_pair's_order": {"agree": 0, "disagree": 0, "too_close_to_tell": 1}, "mean_difference": 0.095, "mean_absolute_difference_as_percent_of_the_mean_size": 8.8, "mean_absolute_difference_in_changes_between_members_as_percent_of_their_mean_size": null}, "rev-vdW-DF2 against r²SCAN+rVV10": {"on_each_member's_sign": {"agree": 2, "disagree": 0}, "on_each_pair's_order": {"agree": 0, "disagree": 0, "too_close_to_tell": 1}, "mean_difference": -0.055, "mean_absolute_difference_as_percent_of_the_mean_size": 5.1, "mean_absolute_difference_in_changes_between_members_as_percent_of_their_mean_size": null}, "RPBE against r²SCAN+rVV10": {"on_each_member's_sign": {"agree": 2, "disagree": 0}, "on_each_pair's_order": {"agree": 0, "disagree": 0, "too_close_to_tell": 1}, "mean_difference": -0.1, "mean_absolute_difference_as_percent_of_the_mean_size": 9.2, "mean_absolute_difference_in_changes_between_members_as_percent_of_their_mean_size": null}}}, {"quantity": "the largest rise on the whole way from the reactants to the products, any desorption included, in eV", "methods_and_checks": ["Plane-wave PAW DFT on slabs in VASP 6.6.1, with no zero-point terms. A learned potential proposed the structures, r²SCAN+rVV10 converged them, and any other method is a single point on those. This sort of step missed our check against measurements. Against 3 measured activation energies of hydrides' and HCl's sticking on Si(001) and Ge(001), with zero-point terms added and the lowest of our mechanisms for each, r²SCAN+rVV10 was off by 0.33 eV on average (98% of their mean size), and too low in each. On the same structures the error was 0.26 eV (77%) in HSE06-D3(BJ), 0.21 eV (62%) in rev-vdW-DF2, 0.19 eV (57%) in RPBE. An apparent activation energy of sticking is only a rough measure of the saddle's energy from the gas. These checks, and any counts of repeated searches, are from calculations in our DFT code, another code. On our DFT code's structures for 81 cases, VASP's barriers and energies differed from that code's by a mean 0.016 eV in r²SCAN+rVV10 (1.4% of their mean size), by 0.009 eV or less in HSE06-D3(BJ) and RPBE (under 1%), and by 0.031 eV in rev-vdW-DF2 (3%). In the 38 quickest of 64 cases that were repeated whole, r²SCAN+rVV10's values differed by a median 0.013 eV (1%). But three of those searches ended with another path or site, and had values up to fourfold, or 1.5 eV, apart. RPBE has no dispersion term, so can put a state that dispersion binds, as it does a large adsorbed molecule, far too high. The methods' agreement is therefore also counted without it."], "members": [{"member": "GaP, at two bonded surface atoms (bare Ga and bare P)", "r²SCAN+rVV10": 1.08, "HSE06-D3(BJ)": 1.17, "rev-vdW-DF2": 1.02, "RPBE": 1.0}, {"member": "InP, at two bonded surface atoms (bare In and bare P)", "r²SCAN+rVV10": 1.09, "HSE06-D3(BJ)": 1.19, "rev-vdW-DF2": 1.04, "RPBE": 0.97}], "agreement": {"margin": 0.03, "all methods but RPBE": {"on_each_member's_sign": {"agree": 2, "disagree": 0}, "on_each_pair's_order": {"agree": 0, "disagree": 0, "too_close_to_tell": 1}}, "all methods": {"on_each_member's_sign": {"agree": 2, "disagree": 0}, "on_each_pair's_order": {"agree": 0, "disagree": 0, "too_close_to_tell": 1}}, "HSE06-D3(BJ) against r²SCAN+rVV10": {"on_each_member's_sign": {"agree": 2, "disagree": 0}, "on_each_pair's_order": {"agree": 0, "disagree": 0, "too_close_to_tell": 1}, "mean_difference": 0.095, "mean_absolute_difference_as_percent_of_the_mean_size": 8.8, "mean_absolute_difference_in_changes_between_members_as_percent_of_their_mean_size": null}, "rev-vdW-DF2 against r²SCAN+rVV10": {"on_each_member's_sign": {"agree": 2, "disagree": 0}, "on_each_pair's_order": {"agree": 0, "disagree": 0, "too_close_to_tell": 1}, "mean_difference": -0.055, "mean_absolute_difference_as_percent_of_the_mean_size": 5.1, "mean_absolute_difference_in_changes_between_members_as_percent_of_their_mean_size": null}, "RPBE against r²SCAN+rVV10": {"on_each_member's_sign": {"agree": 2, "disagree": 0}, "on_each_pair's_order": {"agree": 0, "disagree": 0, "too_close_to_tell": 1}, "mean_difference": -0.1, "mean_absolute_difference_as_percent_of_the_mean_size": 9.2, "mean_absolute_difference_in_changes_between_members_as_percent_of_their_mean_size": null}}}, {"quantity": "the saddle's energy from the gas, in eV", "methods_and_checks": ["Plane-wave PAW DFT on slabs in VASP 6.6.1, with no zero-point terms. A learned potential proposed the structures, r²SCAN+rVV10 converged them, and any other method is a single point on those. This sort of step missed our check against measurements. Against 3 measured activation energies of hydrides' and HCl's sticking on Si(001) and Ge(001), with zero-point terms added and the lowest of our mechanisms for each, r²SCAN+rVV10 was off by 0.33 eV on average (98% of their mean size), and too low in each. On the same structures the error was 0.26 eV (77%) in HSE06-D3(BJ), 0.21 eV (62%) in rev-vdW-DF2, 0.19 eV (57%) in RPBE. An apparent activation energy of sticking is only a rough measure of the saddle's energy from the gas. These checks, and any counts of repeated searches, are from calculations in our DFT code, another code. On our DFT code's structures for 81 cases, VASP's barriers and energies differed from that code's by a mean 0.016 eV in r²SCAN+rVV10 (1.4% of their mean size), by 0.009 eV or less in HSE06-D3(BJ) and RPBE (under 1%), and by 0.031 eV in rev-vdW-DF2 (3%). In the 38 quickest of 64 cases that were repeated whole, r²SCAN+rVV10's values differed by a median 0.013 eV (1%). But three of those searches ended with another path or site, and had values up to fourfold, or 1.5 eV, apart. RPBE has no dispersion term, so can put a state that dispersion binds, as it does a large adsorbed molecule, far too high. The methods' agreement is therefore also counted without it."], "members": [{"member": "GaP, at two bonded surface atoms (bare Ga and bare P)", "r²SCAN+rVV10": -0.01, "HSE06-D3(BJ)": -0.14, "rev-vdW-DF2": 0.1, "RPBE": 0.88}, {"member": "InP, at two bonded surface atoms (bare In and bare P)", "r²SCAN+rVV10": 0.08, "HSE06-D3(BJ)": -0.04, "rev-vdW-DF2": 0.17, "RPBE": 0.85}], "agreement": {"margin": 0.03, "all methods but RPBE": {"on_each_member's_sign": {"agree": 0, "disagree": 2}, "on_each_pair's_order": {"agree": 1, "disagree": 0}}, "all methods": {"on_each_member's_sign": {"agree": 0, "disagree": 2}, "on_each_pair's_order": {"agree": 0, "disagree": 0, "too_close_to_tell": 1}}, "HSE06-D3(BJ) against r²SCAN+rVV10": {"on_each_member's_sign": {"agree": 0, "disagree": 1, "too_close_to_tell": 1}, "on_each_pair's_order": {"agree": 1, "disagree": 0}, "mean_difference": -0.125, "mean_absolute_difference_as_percent_of_the_mean_size": 277.8, "mean_absolute_difference_in_changes_between_members_as_percent_of_their_mean_size": 11.1}, "rev-vdW-DF2 against r²SCAN+rVV10": {"on_each_member's_sign": {"agree": 1, "disagree": 0, "too_close_to_tell": 1}, "on_each_pair's_order": {"agree": 1, "disagree": 0}, "mean_difference": 0.1, "mean_absolute_difference_as_percent_of_the_mean_size": 222.2, "mean_absolute_difference_in_changes_between_members_as_percent_of_their_mean_size": 22.2}, "RPBE against r²SCAN+rVV10": {"on_each_member's_sign": {"agree": 1, "disagree": 0, "too_close_to_tell": 1}, "on_each_pair's_order": {"agree": 0, "disagree": 0, "too_close_to_tell": 1}, "mean_difference": 0.83, "mean_absolute_difference_as_percent_of_the_mean_size": 1844.4, "mean_absolute_difference_in_changes_between_members_as_percent_of_their_mean_size": 133.3}}}, {"quantity": "the adsorption energy, in eV", "methods_and_checks": ["Plane-wave PAW DFT on slabs in VASP 6.6.1, with no zero-point terms. A learned potential proposed the structures, r²SCAN+rVV10 converged them, and any other method is a single point on those. This sort of step missed our check against measurements. Against 3 measured activation energies of hydrides' and HCl's sticking on Si(001) and Ge(001), with zero-point terms added and the lowest of our mechanisms for each, r²SCAN+rVV10 was off by 0.33 eV on average (98% of their mean size), and too low in each. On the same structures the error was 0.26 eV (77%) in HSE06-D3(BJ), 0.21 eV (62%) in rev-vdW-DF2, 0.19 eV (57%) in RPBE. An apparent activation energy of sticking is only a rough measure of the saddle's energy from the gas. These checks, and any counts of repeated searches, are from calculations in our DFT code, another code. On our DFT code's structures for 81 cases, VASP's barriers and energies differed from that code's by a mean 0.016 eV in r²SCAN+rVV10 (1.4% of their mean size), by 0.009 eV or less in HSE06-D3(BJ) and RPBE (under 1%), and by 0.031 eV in rev-vdW-DF2 (3%). In the 38 quickest of 64 cases that were repeated whole, r²SCAN+rVV10's values differed by a median 0.013 eV (1%). But three of those searches ended with another path or site, and had values up to fourfold, or 1.5 eV, apart. RPBE has no dispersion term, so can put a state that dispersion binds, as it does a large adsorbed molecule, far too high. The methods' agreement is therefore also counted without it."], "members": [{"member": "GaP, at two bonded surface atoms (bare Ga and bare P)", "r²SCAN+rVV10": -1.08, "HSE06-D3(BJ)": -1.31, "rev-vdW-DF2": -0.92, "RPBE": -0.12}, {"member": "InP, at two bonded surface atoms (bare In and bare P)", "r²SCAN+rVV10": -1.01, "HSE06-D3(BJ)": -1.23, "rev-vdW-DF2": -0.86, "RPBE": -0.12}], "agreement": {"margin": 0.03, "all methods but RPBE": {"on_each_member's_sign": {"agree": 2, "disagree": 0}, "on_each_pair's_order": {"agree": 1, "disagree": 0}}, "all methods": {"on_each_member's_sign": {"agree": 2, "disagree": 0}, "on_each_pair's_order": {"agree": 0, "disagree": 0, "too_close_to_tell": 1}}, "HSE06-D3(BJ) against r²SCAN+rVV10": {"on_each_member's_sign": {"agree": 2, "disagree": 0}, "on_each_pair's_order": {"agree": 1, "disagree": 0}, "mean_difference": -0.225, "mean_absolute_difference_as_percent_of_the_mean_size": 21.5, "mean_absolute_difference_in_changes_between_members_as_percent_of_their_mean_size": 14.3}, "rev-vdW-DF2 against r²SCAN+rVV10": {"on_each_member's_sign": {"agree": 2, "disagree": 0}, "on_each_pair's_order": {"agree": 1, "disagree": 0}, "mean_difference": 0.155, "mean_absolute_difference_as_percent_of_the_mean_size": 14.8, "mean_absolute_difference_in_changes_between_members_as_percent_of_their_mean_size": 14.3}, "RPBE against r²SCAN+rVV10": {"on_each_member's_sign": {"agree": 2, "disagree": 0}, "on_each_pair's_order": {"agree": 0, "disagree": 0, "too_close_to_tell": 1}, "mean_difference": 0.925, "mean_absolute_difference_as_percent_of_the_mean_size": 88.5, "mean_absolute_difference_in_changes_between_members_as_percent_of_their_mean_size": 100.0}}}, {"quantity": "the reaction energy, in eV", "methods_and_checks": ["Plane-wave PAW DFT on slabs in VASP 6.6.1, with no zero-point terms. A learned potential proposed the structures, r²SCAN+rVV10 converged them, and any other method is a single point on those. This sort of step missed our check against measurements. Against 3 measured activation energies of hydrides' and HCl's sticking on Si(001) and Ge(001), with zero-point terms added and the lowest of our mechanisms for each, r²SCAN+rVV10 was off by 0.33 eV on average (98% of their mean size), and too low in each. On the same structures the error was 0.26 eV (77%) in HSE06-D3(BJ), 0.21 eV (62%) in rev-vdW-DF2, 0.19 eV (57%) in RPBE. An apparent activation energy of sticking is only a rough measure of the saddle's energy from the gas. These checks, and any counts of repeated searches, are from calculations in our DFT code, another code. On our DFT code's structures for 81 cases, VASP's barriers and energies differed from that code's by a mean 0.016 eV in r²SCAN+rVV10 (1.4% of their mean size), by 0.009 eV or less in HSE06-D3(BJ) and RPBE (under 1%), and by 0.031 eV in rev-vdW-DF2 (3%). In the 38 quickest of 64 cases that were repeated whole, r²SCAN+rVV10's values differed by a median 0.013 eV (1%). But three of those searches ended with another path or site, and had values up to fourfold, or 1.5 eV, apart. RPBE has no dispersion term, so can put a state that dispersion binds, as it does a large adsorbed molecule, far too high. The methods' agreement is therefore also counted without it."], "members": [{"member": "GaP, at two bonded surface atoms (bare Ga and bare P)", "r²SCAN+rVV10": -1.13, "HSE06-D3(BJ)": -1.33, "rev-vdW-DF2": -1.01, "RPBE": -0.18}, {"member": "InP, at two bonded surface atoms (bare In and bare P)", "r²SCAN+rVV10": -1.14, "HSE06-D3(BJ)": -1.35, "rev-vdW-DF2": -1.03, "RPBE": -0.26}], "agreement": {"margin": 0.03, "all methods but RPBE": {"on_each_member's_sign": {"agree": 2, "disagree": 0}, "on_each_pair's_order": {"agree": 0, "disagree": 0, "too_close_to_tell": 1}}, "all methods": {"on_each_member's_sign": {"agree": 2, "disagree": 0}, "on_each_pair's_order": {"agree": 0, "disagree": 0, "too_close_to_tell": 1}}, "HSE06-D3(BJ) against r²SCAN+rVV10": {"on_each_member's_sign": {"agree": 2, "disagree": 0}, "on_each_pair's_order": {"agree": 0, "disagree": 0, "too_close_to_tell": 1}, "mean_difference": -0.205, "mean_absolute_difference_as_percent_of_the_mean_size": 18.1, "mean_absolute_difference_in_changes_between_members_as_percent_of_their_mean_size": null}, "rev-vdW-DF2 against r²SCAN+rVV10": {"on_each_member's_sign": {"agree": 2, "disagree": 0}, "on_each_pair's_order": {"agree": 0, "disagree": 0, "too_close_to_tell": 1}, "mean_difference": 0.115, "mean_absolute_difference_as_percent_of_the_mean_size": 10.1, "mean_absolute_difference_in_changes_between_members_as_percent_of_their_mean_size": null}, "RPBE against r²SCAN+rVV10": {"on_each_member's_sign": {"agree": 2, "disagree": 0}, "on_each_pair's_order": {"agree": 0, "disagree": 0, "too_close_to_tell": 1}, "mean_difference": 0.915, "mean_absolute_difference_as_percent_of_the_mean_size": 80.6, "mean_absolute_difference_in_changes_between_members_as_percent_of_their_mean_size": null}}}]}